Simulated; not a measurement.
{"formula": "AlTeS2", "space_group": "R-3m", "property": "optical response and colour of a metal", "method": {"name": "r²SCAN", "program": "dft", "known_error": "In our tests on 21 metals, its reflectance near 633 nm missed the measured one by 4 percentage points in the median, but by 19 to 28 in copper, TiN and AuAl₂, and in an earlier test by 38 in VN."}, "notes": ["The spectrum is that of independent particles, without local fields or spin–orbit coupling. The free electrons' damping isn't calculated, but taken as 0.1 eV. The transitions between bands are smeared by 0.1 eV, and their lifetimes, which would smooth peaks and dips, are left out.", "A reflectance is a flat surface's at normal incidence, and the colour is that of its mirror reflection in daylight. They and ε are means over polarisations. The film is free-standing and has that mean ε, and the sunlight is AM1.5G. The sphere is far smaller than the wavelength, and a value for a range is a mean over photon energy. The dip is the lowest clear local minimum from 390 to 750 nm, and its place is only rough.", "The lowest plasmon is taken as the first energy at which ε₁ rises through zero with an ε₂ under 2, or under 5 if that zero is sharp. The strongest peak of energy loss can lie far higher."], "values": {"unscreened_plasma_energy_of_free_electrons_eV": 4.18, "least_unscreened_plasma_energy_over_polarisations_eV": 1.26, "polarisation_of_plasmon_and_onset": "across c", "lowest_plasmon_eV": 2.59, "interband_onset_eV": 1.01, "width_of_clear_window_above_plasmon_eV": 0.0, "reflectance_percent": {"450 nm": 24, "550 nm": 48, "633 nm": 52, "650 nm": 51}, "permittivity_at_633_nm": {"ε1": 3.9, "ε2": 5.4}, "dip_in_reflectance": {"wavelength_nm": 410, "reflectance_percent": 21}, "interband_ε2": {"0.5 eV": 1.6, "0.75 eV": 1.4, "1 eV": 1.5, "1.25 eV": 6.1, "1.5 eV": 6.7, "2 eV": 4.8, "3 eV": 7.1, "5 eV": 3.6}, "colour_CIELAB": {"L*": 74, "a*": -1, "b*": 28, "C*": 28}, "sunlight_absorbed_by_an_opaque_piece_percent": 52, "daylight_through_a_10_nm_film_percent": 56, "width_of_hyperbolic_range_eV": 0.8, "absorption_of_a_small_sphere_in_water_um2_per_um3": {"400 to 700 nm": 27, "700 to 1350 nm": 11}, "mean_interband_ε2_from_800_to_2500_nm": 3.5}, "structure": {"cell": {"a": 3.555, "c": 23.667}, "sites": [["Al", "3a", 0, 0, 0], ["Te", "3b", 0, 0, 0.5], ["S", "6c", 0, 0, 0.3875]], "relaxed_in": "r²SCAN", "starting_structure": "a calculated one from the Open Quantum Materials Database"}, "ground_state": {"method": "r²SCAN", "program": "dft", "energy_above_hull_meV_per_atom": 89, "magnetic_order": "none"}, "notes_on_the_results": {"notes": ["The free electrons' plasma energy is 4.18 eV (5.0 across c and 1.3 along c). The plasmon is given for light polarised across c, where the crystal conducts best. With the transitions between bands, the lowest plasmon lies at 2.59 eV, where that polarisation's ε₁ rises through zero and ε₂, with the free electrons' part, is 1.9. By axis, the lowest plasmons are: 2.59 eV across c and none under 8 eV (a zero at 0.27 eV is too damped) along c.", "Up to 8 eV, the mean ε₂ of the transitions between bands has local peaks of 6.9 at 1.4 eV, 11 at 4.0 eV, 9.1 at 6.5 eV and 8.6 at 7.3 eV. For light polarised across c, the ε₂ of the transitions between bands first reaches 1 at 1.01 eV. It is over 1 at the plasmon, so no clear window, in which it would stay under 1, opens there.", "At 633 nm, by axis, ε is −4.8 + 5.8i across c and 21 + 4.5i along c. Depending on the polarisation, it reflects 57% across c and 42% along c, a contrast of 15 points.", "Between 0.5 and 5 eV, a small sphere of it in water absorbs with its most prominent peak at 2.20 eV, where its cross-section for each volume is 52 μm² per μm³ and ε is −2.7 + 2.8i for the polarisation that absorbs most. The sphere's plasmon needs ε₁ near −3.5 and a small ε₂.", "From 0.33 eV to 1.13 eV the crystal is hyperbolic: ε₁ is negative for one polarisation and positive for another, and in both larger in size than ε₂. The loss matters least at 0.89 eV, where ε is −21 + 4.2i across c and 15 + 2.9i along c. Its lower end is set by the positive ε₁, and just beyond it ε is 5.5 + 5.6i along c. Its upper end is set by the negative ε₁, and just beyond it ε is −5.4 + 5.8i across c. The next widest such range is from 4.89 to 5.16 eV."]}, "run_times": {"this_property": ["r²SCAN single point with independent-particle optics (4 atoms, 722 k-points, 361-point k-mesh for the optics, 42 bands, k·p interpolation between the k-points): 23 s on 4 vCPUs (AMD EPYC)."]}}